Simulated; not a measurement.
{"formula": "Ba10NiTi8NbO30", "space_group": "I4/mmm", "property": "Bader charges", "method": {"name": "r²SCAN+U (U = 2.4 eV on Ni and 1.4 eV on Ti), with Bader's analysis of the density", "program": "our DFT code", "known_error": "In our tests on over 100 crystals, our DFT code's and VASP's mean charges of an element differed by 0.01 e in the median, and by about 0.3 e at most, in perchlorates, where our DFT code's match a calculation with all the electrons."}, "notes": ["Sites are numbered by element in the order of the structure's list, and are given only where an element's atoms differ by 0.05 e or more.", "A Bader charge is not an oxidation state: in a salt it's usually smaller, and in an alloy it also counts how the atoms share the space.", "Our own script averages the atoms' charges, and gives any maximum of the density on a bond between two like atoms of a non-metal or metalloid to those atoms.", "Electrons between the atoms, as in an electride, count as an atom's unless the density has a maximum there.", "The remaining notes are on the crystal's structure and ground state.", "r²SCAN+U can choose the wrong magnetic order, or give one to a crystal that really has none."], "caution": "The crystal's structure or ground state is in some doubt; see the notes after the results.", "structure": {"cell": {"a": 5.64, "c": 40.75}, "sites": [["Ba", "4d", 0, 0.5, 0.25], ["Ba", "8g", 0, 0.5, 0.0503], ["Ba", "8g", 0, 0.5, 0.1502], ["Ni", "2a", 0, 0, 0], ["Ti", "4e", 0, 0, 0.0977], ["Ti", "4e", 0, 0, 0.1976], ["Ti", "4e", 0, 0, 0.2975], ["Ti", "4e", 0, 0, 0.3973], ["Nb", "2b", 0, 0, 0.5], ["O", "4e", 0, 0, 0.0529], ["O", "4e", 0, 0, 0.1522], ["O", "4e", 0, 0, 0.2517], ["O", "4e", 0, 0, 0.3512], ["O", "4e", 0, 0, 0.4506], ["O", "8h", 0.2506, 0.2506, 0], ["O", "16m", 0.2503, 0.2503, 0.1006], ["O", "16m", 0.25, 0.25, 0.2002]], "relaxed_in": "r²SCAN+U (U = 2.4 eV on Ni and 1.4 eV on Ti)", "starting_structure": "a calculated one from the Materials Project"}, "values": {"mean_charges_e": {"Ba": 1.58, "Ni": 1.44, "Ti": 2.35, "Nb": 2.77, "O": -1.29}, "charges_of_unlike_sites_e": {"O1": -1.24, "O2": -1.29, "O3": -1.29, "O4": -1.3, "O5": -1.33, "O6": -1.23, "O7": -1.31, "O8": -1.31}, "mean_basin_volumes_Å3": {"Ba": 20.4, "Ni": 8.2, "Ti": 7.0, "Nb": 8.8, "O": 12.4}}, "ground_state": {"method": "r²SCAN+U", "program": "our DFT code", "energy_above_hull_meV_per_atom": 15, "magnetic_order": "ferromagnetic", "kind_of_order_is_decided_in_this_method": false}, "notes_on_the_results": {"notes": ["The remaining notes are on the crystal's structure and ground state.", "The magnetic order is undecided, since the lowest states are too close to rank with confidence.", "The ground state's Fermi level lies about 0.7 eV below a gap of about 1.7 eV, with 1 hole between them for every 50 atoms.", "The crystal comes out as a metal with its U, which suits insulators: a U favours moments, and an order of charges or orbitals that would open a gap can be missed."]}, "run_times": {"this_property": ["Our DFT code, r²SCAN+U single point with Bader charges (50 atoms, 140 k-points, spin-polarised): 4.2 min on 16 vCPUs (AMD EPYC)."]}}